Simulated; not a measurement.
{"formula": "Y2NI3", "space_group": "C2/m", "property": "orbital make-up of the electronic states", "method": {"name": "r²SCAN+rVV10, with Löwdin's projections of the states", "program": "our DFT code", "known_error": "In our tests on 61 crystals, our DFT code and VASP agreed within 0.05 eV on a centre and 1 point on a share nine times in ten, but another choice of orbitals often changes a share by 10 to 60% of itself, and typically moves a centre by 0.1 eV, or by 0.3 for an early metal's d and 0.7 for a metal's p."}, "notes": ["Our DFT code projects the states on free atoms' orbitals, made orthogonal by Löwdin's method, and our own script averages over energy, so counts and shares are approximate.", "A shell's centre is the mean energy of the middle 80% of its filled states, over all its element's atoms, and its marks are the means around their 10% and 90% points. Its count includes its share of the bonds, so a formally empty shell has one too.", "What a shell has below the lowest energy that is counted, as in the 2s bands of N, O and F, is left out, so its count can be short.", "Energies are from the valence-band top, and states are counted down to −12 eV. A shell may have gaps between its marks, so its centre is a mean and needn't be a level. Weight in a distant band can pull a mark far out, and the centre too.", "The shares of the highest filled and the lowest empty state are means over any states that are degenerate with them. Those within 0.3 eV can differ, since a flatter band nearby can outweigh that state.", "The rest of the states lies in shells that aren't named, such as most elements' outer s, or in no orbital, as between the atoms. Most metals' empty p shells aren't projected on, so their neighbours' counts and shares take in part of that weight.", "The d shell of Y is wide enough to take in part of the neighbours' states, so its weight in the filled states can be too high.", "These states are calculated without spin–orbit coupling, which would split I 5p.", "The remaining notes are on the crystal's structure and ground state.", "The gap of a halide in r²SCAN+rVV10 is typically 25 to 35% too narrow, by our tests.", "With spin–orbit coupling a gap in r²SCAN+rVV10 is usually too narrow, so it needn't be nearer the real one than the gap without."], "values": {"filled_shells": {"Y 4d": {"electrons_per_atom": 1.5, "centre_eV": -2.03, "lower_mark_eV": -3.8, "upper_mark_eV": -0.8}, "N 2p": {"electrons_per_atom": 4.1, "centre_eV": -1.38, "lower_mark_eV": -2.7, "upper_mark_eV": -0.5}, "I 5p": {"electrons_per_atom": 5.3, "centre_eV": -2.06, "lower_mark_eV": -3.5, "upper_mark_eV": -0.6}}, "shares_within_0.3_eV_of_the_valence_band_top_percent": {"I 5p": 82, "N 2p": 13, "Y 4d": 4, "the rest": 2}, "shares_within_0.3_eV_of_the_conduction_band_bottom_percent": {"Y 4d": 69, "I 5p": 17, "N 2p": 2, "the rest": 12}, "shares_of_the_highest_filled_state_percent": {"I 5p": 89, "N 2p": 6, "Y 4d": 4, "the rest": 1}, "shares_of_the_lowest_empty_state_percent": {"Y 4d": 71, "I 5p": 17, "N 2p": 1, "the rest": 12}}, "structure": {"cell": {"a": 18.703, "b": 3.962, "c": 11.839, "beta": 122.81}, "sites": [["Y", "4i", 0.0715, 0, 0.4585], ["Y", "4i", 0.3722, 0, 0.2269], ["N", "4i", 0.0703, 0, 0.6483], ["I", "4i", 0.1647, 0, 0.0123], ["I", "4i", 0.2793, 0, 0.3826], ["I", "4i", 0.4546, 0, 0.7633]], "relaxed_in": "r²SCAN+rVV10", "starting_structure": "a calculated one from the Alexandria database"}, "ground_state": {"method": "r²SCAN+rVV10", "program": "our DFT code", "energy_above_hull_meV_per_atom": 45, "magnetic_order": "none"}, "run_times": {"this_property": ["Our DFT code, r²SCAN+rVV10 single point with density of states (12 atoms, 7×7×7 k-mesh, 15×15×15 k-mesh for the density of states): 5.1 min on 16 vCPUs (Intel Xeon)."]}}